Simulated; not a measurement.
{"formula": "PbAl2Cl8", "space_group": "C2/c", "property": "electric field gradients and quadrupole couplings", "method": {"name": "r²SCAN+rVV10", "program": "dft", "known_error": "In our tests on 74 crystals, 83 quadrupole couplings of various elements lay typically 10% from the measured ones, and within 25% four times in five, though small ones can be far off."}, "notes": ["The gradients are for atoms at rest. Vzz is the tensor's principal value of largest size. A coupling is the size of eQVzz/h, for the isotope's tabulated quadrupole moment Q (Stone, IAEA, INDC(NDS)-0833, 2021). A site's number counts its element's sites in the structure's order.", "Spin–orbit coupling is left out, which can move the gradients at and beside Pb. In our tests it moved some heavy elements' by next to nothing, and Bi's in Bi₂Se₃ by over half.", "We haven't compared a gradient at Pb with measurement, so the known error doesn't cover it.", "The remaining notes are on the crystal's structure and ground state.", "Without spin–orbit coupling, the gap in r²SCAN+rVV10 of a halide of Tl or Pb is typically about 10% too narrow.", "With spin–orbit coupling a gap in r²SCAN+rVV10 is usually too narrow, so it needn't be nearer the real one than the gap without."], "caution": "Some of these results are doubtful; see the notes after them.", "values": {"sites": {"Pb": {"Vzz_1e21_V_per_m2": -9.21, "asymmetry": 0.93}, "Al": {"Vzz_1e21_V_per_m2": -1.88, "asymmetry": 0.53, "isotope": "27Al", "quadrupole_coupling_size_MHz": 6.65, "highest_NQR_line_MHz": 1.9}, "Cl1": {"Vzz_1e21_V_per_m2": 8.58, "asymmetry": 0.84, "Vzz_axis": "towards a neighbouring Al", "isotope": "35Cl", "quadrupole_coupling_size_MHz": 16.9, "highest_NQR_line_MHz": 9.41}, "Cl2": {"Vzz_1e21_V_per_m2": 10.2, "asymmetry": 0.79, "Vzz_axis": "towards a neighbouring Al", "isotope": "35Cl", "quadrupole_coupling_size_MHz": 20.2, "highest_NQR_line_MHz": 11.1}, "Cl3": {"Vzz_1e21_V_per_m2": 12.8, "asymmetry": 0.07, "Vzz_axis": "towards a neighbouring Al", "isotope": "35Cl", "quadrupole_coupling_size_MHz": 25.3, "highest_NQR_line_MHz": 12.7}, "Cl4": {"Vzz_1e21_V_per_m2": -9.55, "asymmetry": 0.98, "isotope": "35Cl", "quadrupole_coupling_size_MHz": 18.9, "highest_NQR_line_MHz": 10.8}}}, "structure": {"cell": {"a": 16.411, "b": 8.975, "c": 11.045, "beta": 132.28}, "sites": [["Pb", "4e", 0, 0.0351, 0.25], ["Al", "8f", 0.0983, 0.2678, 0.0532], ["Cl", "8f", 0.0676, 0.1732, 0.6205], ["Cl", "8f", 0.1499, 0.2552, 0.2913], ["Cl", "8f", 0.111, 0.4821, -0.0073], ["Cl", "8f", 0.1933, 0.1063, 0.0454]], "relaxed_in": "r²SCAN+rVV10", "starting_structure": "a calculated one from the Alexandria database"}, "ground_state": {"method": "r²SCAN+rVV10", "program": "dft", "energy_above_hull_meV_per_atom": 20, "magnetic_order": "none"}, "notes_on_the_results": {"notes": ["By Löwdin's projections, Cl2's p orbital along the axis of Vzz holds 1.69 electrons, and the two across it 1.87 each on average; Cl3's p orbital along the axis of Vzz holds 1.69 electrons, and the two across it 1.90 each on average; Cl4's p orbital along the axis of Vzz holds 1.91 electrons, and the two across it 1.75 each on average. These counts move charge from anions to cations, so they compare only between sites with like neighbours, and to about 0.03 electron. In our tests such counts followed large changes of a gradient, but not always those of about 10%.", "Where the asymmetry is near 1, Vzz's sign and axis say little.", "The remaining notes are on the crystal's structure and ground state.", "The crystal's relaxation moved far from the starting structure.", "Started from a learned potential's guess instead, DFT relaxes the crystal into another form, with space group C2/c and 28.29 Å³ per atom, which is 16 meV per atom lower.", "The crystal lies 20 meV per atom above another structure of this formula, one built by analogy with a form of SrAl₂Cl₈, in space group P2/c."]}, "run_times": {"this_property": ["r²SCAN+rVV10 single point with electric field gradients (22 atoms, 72 k-points): 10 s on 16 vCPUs (AMD EPYC).", "r²SCAN+rVV10 single point (22 atoms, 72 k-points): 36 s on 16 vCPUs (Intel Xeon).", "Together these used 12 vCPU-minutes."]}}